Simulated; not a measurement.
{"formula": "HfCuAl", "space_group": "Imma", "property": "plasma frequency and Fermi velocity", "method": {"name": "r²SCAN", "program": "The DFT code and BoltzTraP2 26.3.1", "known_error": "In our tests on 28 metals, its plasma frequencies missed the measured ones by 13% in the median and were mostly too high, most of all in the magnets Fe and FeSn, at 1.7 and 2.6 times the measured."}, "notes": ["BoltzTraP2 interpolated the bands from 865 irreducible k-points. The sums over the Fermi surface are at 300 K, without spin–orbit coupling. The plasma frequency is Drude's, unscreened. All electrons are taken to have one mean free path λ, which isn't calculated. Correlations that make electrons heavier are left out.", "These are the figures of the magnetic order that is given, and can change much with that order.", "The remaining notes are on the crystal's structure and ground state.", "r²SCAN can give a metal moments that are too large, or that the real one lacks, and can choose the wrong order."], "values": {"plasma_frequency_eV": 3.96, "rms_fermi_velocity_1e5_m_per_s": 4.14, "resistivity_times_mean_free_path_1e-16_ohm_m2": 14.2, "lowest_plasma_frequency_eV": 3.71, "highest_plasma_frequency_eV": 4.37, "resistivity_times_mean_free_path_along_best_axis_1e-16_ohm_m2": 12.1, "resistivity_times_mean_free_path_along_worst_axis_1e-16_ohm_m2": 15.8, "spin_polarisation_of_current_percent": -4}, "structure": {"cell": {"a": 5.102, "b": 5.198, "c": 7.147}, "sites": [["Hf", "4e", 0, 0.25, 0.625], ["Cu", "4c", 0.25, 0.25, 0.25], ["Al", "4a", 0, 0, 0]], "relaxed_in": "r²SCAN", "starting_structure": "a guess, made by putting other elements into another crystal's structure, and relaxing or resizing it with learned potentials"}, "ground_state": {"method": "r²SCAN", "program": "dft", "energy_above_hull_meV_per_atom": 38, "magnetic_order": "ferromagnetic"}, "notes_on_the_results": {"notes": ["The plasma frequency is 4.37 eV along b, 3.75 along c and 3.71 along a, with a root mean square of 3.96.", "The resistivity times λ is 12.1 × 10⁻¹⁶ Ω m² along b, 15.3 along c and 15.8 along a, with a harmonic mean of 14.2.", "The mean plasma frequency is 2.74 eV for the majority spin and 2.86 eV for the minority spin, which add in squares. In these sums the two spins have 0.25 and 0.30 states per eV and atom, with root-mean-square velocities of 4.27 and 4.03 × 10⁵ m/s. With one relaxation time, the current's spin polarisation is 4%, in favour of the minority spin.", "The remaining notes are on the crystal's structure and ground state.", "The crystal lies 38 meV per atom above another structure of this formula, one from Alexandria in space group P-62m."]}, "run_times": {"this_property": ["r²SCAN single point with band energies, 5 runs (6 atoms, 1,024 k-points, spin-polarised): from 18 s (bands at 343 k-points) to 30 s (bands at 865 k-points) on 16 vCPUs (AMD EPYC), summing to 1.8 min.", "BoltzTraP2, band interpolation and Boltzmann transport, 3 runs (6 atoms, 10 bands): from 7 s (125 irreducible k-points) to 10 s (865 irreducible k-points) on 4 vCPUs (AMD EPYC), summing to 25 s.", "Together these used 30 vCPU-minutes."]}}